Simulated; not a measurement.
{"formula": "La3Ag2In9", "space_group": "Immm", "property": "orbital make-up of the electronic states", "method": {"name": "r²SCAN, with Löwdin's projections of the states", "program": "our DFT code", "known_error": "In our tests on 61 crystals, our DFT code and VASP agreed within 0.05 eV on a centre and 1 point on a share nine times in ten, but another choice of orbitals often changes a share by 10 to 60% of itself, and typically moves a centre by 0.1 eV, or by 0.3 for an early metal's d and 0.7 for a metal's p."}, "notes": ["Our DFT code projects the states on free atoms' orbitals, made orthogonal by Löwdin's method, and our own script averages over energy, so counts and shares are approximate.", "A shell's centre is the mean energy of the middle 80% of its filled states, over all its element's atoms, and its marks are the means around their 10% and 90% points. Its count includes its share of the bonds, so a formally empty shell has one too.", "Energies are from the Fermi level, and states are counted down to −12 eV, or −17 for La 5d, In 5s and In 5p. A shell may have gaps between its marks, so its centre is a mean and needn't be a level. Weight in a distant band can pull a mark far out, and the centre too.", "Densities of states are of both spins, and are converged to about 5%, except beside narrow peaks and in dips. Those at the Fermi level are averaged over about 0.1 eV, so beside a steep edge they take in its tail.", "The rest of the states lies in shells that aren't named, such as most elements' outer s, or in no orbital, as between the atoms. Most metals' empty p shells aren't projected on, so their neighbours' counts and shares take in part of that weight.", "The d shell of La is wide enough to take in part of the neighbours' states, so its weight in the filled states and at the Fermi level can be too high.", "The f shell of La is empty in the free atom, so its count is mixed in from other states, and its weight in the filled states and at the Fermi level depends much on the projection.", "These states are calculated without spin–orbit coupling, which would split In 5p."], "structure": {"cell": {"a": 4.72, "b": 11.172, "c": 13.682}, "sites": [["La", "2a", 0, 0, 0], ["La", "4i", 0, 0, 0.3185], ["Ag", "4h", 0, 0.2098, 0.5], ["In", "2d", 0.5, 0, 0.5], ["In", "8l", 0, 0.2777, 0.1321], ["In", "8l", 0, 0.3724, 0.3386]], "relaxed_in": "r²SCAN", "starting_structure": "a calculated one from the Alexandria database"}, "values": {"filled_shells": {"La 5d": {"electrons_per_atom": 2.2, "centre_eV": -2.01, "lower_mark_eV": -6.2, "upper_mark_eV": -0.3}, "La 4f": {"electrons_per_atom": 0.1, "centre_eV": -1.46, "lower_mark_eV": -4.4, "upper_mark_eV": -0.2}, "Ag 4d": {"electrons_per_atom": 9.7, "centre_eV": -5.27, "lower_mark_eV": -6.0, "upper_mark_eV": -4.4}, "In 5s": {"electrons_per_atom": 1.1, "centre_eV": -5.94, "lower_mark_eV": -8.5, "upper_mark_eV": -2.1}, "In 5p": {"electrons_per_atom": 2.1, "centre_eV": -2.96, "lower_mark_eV": -7.0, "upper_mark_eV": -0.8}}, "states_at_the_fermi_level_per_eV_per_atom": 0.47, "mean_states_per_eV_per_atom_in_ranges_from_the_fermi_level": {"−1.5 to 0 eV": 0.47, "−0.3 to 0 eV": 0.4, "0 to 0.3 eV": 0.44, "0 to 1.5 eV": 0.71}, "shares_at_the_fermi_level_percent": {"La 5d": 45, "In 5p": 32, "In 5s": 9, "La 4f": 5, "Ag 4d": 2, "the rest": 6}, "states_at_the_fermi_level_per_eV_per_atom_of_its_element": {"La 5d": 1.0, "La 4f": 0.1, "Ag 4d": 0.068, "In 5s": 0.068, "In 5p": 0.24}}, "ground_state": {"method": "r²SCAN", "program": "our DFT code", "energy_above_hull_meV_per_atom": 15, "magnetic_order": "none"}, "notes_on_the_results": {"notes": ["Within 1.5 eV of the Fermi level the density of states, per eV and atom and averaged over about 0.1 eV, is highest (2.29) at the upper end of that range. Within 1.5 eV of the Fermi level it is lowest (0.32) at +0.40 eV."]}, "run_times": {"this_property": ["Our DFT code, r²SCAN single point with density of states (14 atoms, 8×8×8 k-mesh, 15×15×15 k-mesh for the density of states): 80 s on 16 vCPUs (AMD EPYC)."]}}